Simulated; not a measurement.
{"formula": "Ba2Ag3Zn4Sn", "space_group": "P-4m2", "property": "orbital make-up of the electronic states", "method": {"name": "r²SCAN, with Löwdin's projections of the states", "program": "our DFT code", "known_error": "In our tests on 61 crystals, our DFT code and VASP agreed within 0.05 eV on a centre and 1 point on a share nine times in ten, but another choice of orbitals often changes a share by 10 to 60% of itself, and typically moves a centre by 0.1 eV, or by 0.3 for an early metal's d and 0.7 for a metal's p."}, "notes": ["Our DFT code projects the states on free atoms' orbitals, made orthogonal by Löwdin's method, and our own script averages over energy, so counts and shares are approximate.", "A shell's centre is the mean energy of the middle 80% of its filled states, over all its element's atoms, and its marks are the means around their 10% and 90% points. Its count includes its share of the bonds, so a formally empty shell has one too.", "In our tests against measurement (in arXiv:1505.05245 and arXiv:2007.11150), r²SCAN put the d states of Zn and Cd 1.6 to 3.2 eV too high.", "Energies are from the Fermi level, and states are counted down to −12 eV, or −17 for Ba 5p, Zn 3d, Sn 5s and Sn 5p. A shell may have gaps between its marks, so its centre is a mean and needn't be a level. Weight in a distant band can pull a mark far out, and the centre too.", "Densities of states are of both spins, and are converged to about 5%, except beside narrow peaks and in dips. Those at the Fermi level are averaged over about 0.1 eV, so beside a steep edge they take in its tail.", "The empty d shell of Ba is projected on for the shares, and not for the counts.", "The d shell of Ba is wide enough to take in part of the neighbours' states, so its weight at the Fermi level can be too high.", "These states are calculated without spin–orbit coupling, which would split Ba 5p and Sn 5p."], "caution": "Some of these results are doubtful; see the notes after them.", "values": {"filled_shells": {"Ba 5p": {"electrons_per_atom": 6.0, "centre_eV": -13.86, "lower_mark_eV": -14.0, "upper_mark_eV": -13.7}, "Ag 4d": {"electrons_per_atom": 9.9, "centre_eV": -5.1, "lower_mark_eV": -6.0, "upper_mark_eV": -4.5}, "Zn 3d": {"electrons_per_atom": 10.0, "centre_eV": -7.5, "lower_mark_eV": -7.7, "upper_mark_eV": -7.2}, "Sn 5s": {"electrons_per_atom": 1.8, "centre_eV": -7.26, "lower_mark_eV": -8.9, "upper_mark_eV": -2.9}, "Sn 5p": {"electrons_per_atom": 3.9, "centre_eV": -2.46, "lower_mark_eV": -6.0, "upper_mark_eV": -0.5}}, "states_at_the_fermi_level_per_eV_per_atom": 0.48, "mean_states_per_eV_per_atom_in_ranges_from_the_fermi_level": {"−1.5 to 0 eV": 0.37, "−0.3 to 0 eV": 0.4, "0 to 0.3 eV": 0.52, "0 to 1.5 eV": 0.48}, "shares_at_the_fermi_level_percent": {"Ba 5d": 38, "Sn 5p": 8, "Ag 4d": 2, "Sn 5s": 1, "the rest": 51}, "states_at_the_fermi_level_per_eV_per_atom_of_its_element": {"Ba 5d": 0.91, "Ag 4d": 0.033, "Zn 3d": 0.006, "Sn 5s": 0.039, "Sn 5p": 0.39}}, "structure": {"cell": {"a": 4.669, "c": 10.89}, "sites": [["Ba", "2g", 0, 0.5, 0.2549], ["Ag", "1a", 0, 0, 0], ["Ag", "2g", 0, 0.5, 0.6175], ["Zn", "1c", 0.5, 0.5, 0.5], ["Zn", "1d", 0, 0, 0.5], ["Zn", "2g", 0, 0.5, 0.8636], ["Sn", "1b", 0.5, 0.5, 0]], "relaxed_in": "r²SCAN", "starting_structure": "a calculated one from the Alexandria database"}, "ground_state": {"method": "r²SCAN", "program": "our DFT code", "energy_above_hull_meV_per_atom": 87, "magnetic_order": "none"}, "notes_on_the_results": {"notes": ["Within 1.5 eV of the Fermi level the density of states, per eV and atom and averaged over about 0.1 eV, is highest (0.70) at +0.40 eV. It stays above half of that from −0.88 to +1.03 eV. Within 1.5 eV of the Fermi level it is lowest (0.32) at the upper end of that range.", "The rest of the states lies in shells that aren't named, such as most elements' outer s, or in no orbital, as between the atoms. At the Fermi level it is so large that the named shells are a poor description. Most metals' empty p shells aren't projected on, so their neighbours' counts and shares take in part of that weight."]}, "run_times": {"this_property": ["Our DFT code, r²SCAN single point with density of states, 2 runs (10 atoms, 256 k-points, 1,176-point k-mesh for the density of states): 35 to 39 s each on 16 vCPUs (AMD EPYC).", "Of these, the runs added for the analysis of the shells (methods run: r²SCAN) used 9.3 vCPU-minutes.", "Of these, the runs added for the analysis of the Fermi level (methods run: r²SCAN) used 10 vCPU-minutes.", "A calculation may also rest on runs that weren't added for it."]}}